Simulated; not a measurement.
{"formula": "IrCu7Zn3", "space_group": "Cm", "property": "orbital make-up of the electronic states", "method": {"name": "r²SCAN, with Löwdin's projections of the states", "program": "our DFT code", "known_error": "In our tests on 61 crystals, our DFT code and VASP agreed within 0.05 eV on a centre and 1 point on a share nine times in ten, but another choice of orbitals often changes a share by 10 to 60% of itself, and typically moves a centre by 0.1 eV, or by 0.3 for an early metal's d and 0.7 for a metal's p."}, "notes": ["Our DFT code projects the states on free atoms' orbitals, made orthogonal by Löwdin's method, and our own script averages over energy, so counts and shares are approximate.", "A shell's centre is the mean energy of the middle 80% of its filled states, over all its element's atoms, and its marks are the means around their 10% and 90% points. Its count includes its share of the bonds, so a formally empty shell has one too.", "In our tests against measurement (in arXiv:1505.05245 and arXiv:2007.11150), r²SCAN put the d states of Zn and Cd 1.6 to 3.2 eV too high.", "Energies are from the Fermi level, and states are counted down to −12 eV, or −17 for Zn 3d. A shell may have gaps between its marks, so its centre is a mean and needn't be a level. Weight in a distant band can pull a mark far out, and the centre too.", "Densities of states are of both spins, and are converged to about 5%, except beside narrow peaks and in dips. Those at the Fermi level are averaged over about 0.1 eV, so beside a steep edge they take in its tail.", "These states are calculated without spin–orbit coupling, which would split Ir 5d."], "caution": "Some of these results are doubtful; see the notes after them.", "values": {"filled_shells": {"Ir 5d": {"electrons_per_atom": 8.4, "centre_eV": -2.76, "lower_mark_eV": -5.3, "upper_mark_eV": -0.6}, "Cu 3d": {"electrons_per_atom": 9.8, "centre_eV": -3.1, "lower_mark_eV": -4.5, "upper_mark_eV": -1.9}, "Zn 3d": {"electrons_per_atom": 10.0, "centre_eV": -7.6, "lower_mark_eV": -8.0, "upper_mark_eV": -7.0}}, "states_at_the_fermi_level_per_eV_per_atom": 0.33, "mean_states_per_eV_per_atom_in_ranges_from_the_fermi_level": {"−1.5 to 0 eV": 0.53, "−0.3 to 0 eV": 0.36, "0 to 0.3 eV": 0.32, "0 to 1.5 eV": 0.3}, "shares_at_the_fermi_level_percent": {"Cu 3d": 23, "Ir 5d": 23, "Zn 3d": 1, "the rest": 54}, "states_at_the_fermi_level_per_eV_per_atom_of_its_element": {"Ir 5d": 0.83, "Cu 3d": 0.12, "Zn 3d": 0.006}}, "structure": {"cell": {"a": 5.105, "b": 7.316, "c": 7.623, "beta": 99.28}, "sites": [["Ir", "2a", 0, 0, 0], ["Cu", "2a", 0.0451, 0, 0.3421], ["Cu", "2a", 0.4034, 0, 0.6552], ["Cu", "2a", 0.9285, 0, 0.6599], ["Cu", "4b", 0.205, 0.2525, 0.8226], ["Cu", "4b", 0.2898, 0.2449, 0.1773], ["Zn", "2a", 0.5015, 0, 0.005], ["Zn", "4b", 0.1325, 0.2984, 0.4711]], "relaxed_in": "r²SCAN", "starting_structure": "a calculated one from the Alexandria database"}, "ground_state": {"method": "r²SCAN", "program": "our DFT code", "energy_above_hull_meV_per_atom": 108, "magnetic_order": "none"}, "notes_on_the_results": {"notes": ["Within 1.5 eV of the Fermi level the density of states, per eV and atom and averaged over about 0.1 eV, is highest (0.72) at −1.35 eV. Within 1.5 eV of the Fermi level it is lowest (0.27) at the upper end of that range.", "The rest of the states lies in shells that aren't named, such as most elements' outer s, or in no orbital, as between the atoms. At the Fermi level it is so large that the named shells are a poor description. Most metals' empty p shells aren't projected on, so their neighbours' counts and shares take in part of that weight."]}, "run_times": {"this_property": ["Our DFT code, r²SCAN single point with density of states (11 atoms, 405 k-points, 2,304-point k-mesh for the density of states): 3.0 min on 16 vCPUs (Intel Xeon)."]}}